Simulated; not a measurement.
{"formula": "LiHfPtIn", "space_group": "F-43m", "property": "effective masses", "method": {"name": "r²SCAN without spin–orbit coupling or phonons, as the bare bands' conductivity masses, averaged over each edge's carriers at 300 K", "program": "The DFT code and BoltzTraP2 26.3.1", "known_error": "In our tests against HSE06 with spin–orbit coupling, r²SCAN's mean masses were 8% off for the electrons of 12 semiconductors and 13% off for the holes of nine, which were mostly too light."}, "notes": ["The distance to the next band is the least at one k-point, among the states within 0.1 eV of the edge.", "Coordinates of k are in the reciprocal axes of the conventional cell.", "The remaining notes are on the crystal's structure and ground state.", "In an intermetallic compound, boride, carbide or silicide of a transition metal, the gap in r²SCAN can be too wide as well as too narrow."], "structure": {"cell": {"a": 6.471}, "sites": [["Li", "4a", 0, 0, 0], ["Hf", "4c", 0.25, 0.25, 0.25], ["Pt", "4b", 0.5, 0.5, 0.5], ["In", "4d", 0.75, 0.75, 0.75]], "relaxed_in": "r²SCAN", "starting_structure": "a calculated one from the Open Quantum Materials Database"}, "values": {"electron_mass_mₑ": 1.2, "electron_density_of_states_mass_mₑ": 2.7, "effective_density_of_conduction_states_at_300_K_per_cm3": 1.1e+20, "conduction_bottom_at": "X", "distance_to_the_next_conduction_band_eV": 0.9, "hole_mass_mₑ": 0.6, "hole_density_of_states_mass_mₑ": 3.8, "effective_density_of_valence_states_at_300_K_per_cm3": 1.8e+20, "valence_top_at": "near k = (0.3, 0.3, 0)", "distance_to_the_next_valence_band_eV": 0.32}, "ground_state": {"method": "r²SCAN", "program": "dft", "energy_above_hull_meV_per_atom": 0, "magnetic_order": "none"}, "run_times": {"this_property": ["r²SCAN single point with band energies, 6 runs (4 atoms, 5×5×5 k-mesh): from 3 s (bands at 35 k-points) to 12 s (bands at 320 k-points) on 4 vCPUs, summing to 48 s.", "BoltzTraP2, band interpolation and Boltzmann transport (4 atoms, 4 bands, 667 irreducible k-points): 29 s on 4 vCPUs (AMD EPYC).", "Together these used 5.1 vCPU-minutes."]}}